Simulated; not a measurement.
{"formula": "BaAgNiF6", "space_group": "C2", "property": "effective masses", "method": {"name": "r²SCAN+U without spin–orbit coupling or phonons, as the bare bands' conductivity masses, averaged over each edge's carriers at 300 K", "program": "The DFT code and BoltzTraP2 26.3.1"}, "notes": ["A carrier's mass is the harmonic mean over directions.", "The distance to the next band is the least at one k-point, among the states within 0.1 eV of the edge.", "The moments are held in their order, which a real crystal may have lost at 300 K. Another order, even of nearly the same energy, can halve or double a heavy mass.", "Values are capped at 50 mₑ. A heavier mass is only rough, and the interpolation's noise can make it far too light.", "These masses can depend strongly on the U, and with the same U two codes differed by a quarter in one of our tests. Real carriers in such a crystal may hop as small polarons, which are left out.", "The remaining notes are on the crystal's structure and ground state.", "r²SCAN+U can choose the wrong magnetic order, or give one to a crystal that really has none."], "caution": "Some of these results are doubtful; see the notes after them.", "structure": {"cell": {"a": 5.734, "b": 9.434, "c": 5.534, "beta": 91.91}, "sites": [["Ag", "2a", 0, 0, 0], ["Ba", "2b", 0, 0.3292, 0.5], ["Ni", "2a", 0, 0.6629, 0], ["F", "4c", 0.1307, 0.8257, 0.2051], ["F", "4c", 0.1453, 0.5272, 0.2281], ["F", "4c", 0.1995, 0.1581, 0.1872]], "relaxed_in": "r²SCAN+U (U = 2.4 eV on Ni)", "starting_structure": "a calculated one from the Alexandria database"}, "values": {"electron_mass_mₑ": "over 50", "electron_masses_by_direction_mₑ": {"at 16° from the normal to the ab plane": 38, "along b": 50, "at 16° from a": "over 50"}, "electron_density_of_states_mass_mₑ": 19, "effective_density_of_conduction_states_at_300_K_per_cm3": 2.1e+21, "distance_to_the_next_conduction_band_of_its_spin_eV": 3.67, "hole_mass_mₑ": 23, "hole_masses_by_direction_mₑ": {"at 11° from a": 8.8, "at 11° from the normal to the ab plane": "over 50", "along b": "over 50"}, "hole_density_of_states_mass_mₑ": 15, "effective_density_of_valence_states_at_300_K_per_cm3": 1.5e+21, "distance_to_the_next_valence_band_of_its_spin_eV": 0.21}, "ground_state": {"method": "r²SCAN+U", "program": "dft", "energy_above_hull_meV_per_atom": 63, "magnetic_order": "antiferromagnetic", "kind_of_order_is_decided_in_this_method": false}, "notes_on_the_results": {"notes": ["Electrons: 38.0 mₑ at 16° from the normal to the ab plane, 49.9 along b and 190 at 16° from a, with a harmonic mean of 58. Their density-of-states mass, with all bands and valleys, is 19.1 mₑ. At the edge's own wavevector, the next band of its spin lies 4.01 eV higher. Among the states within 0.1 eV of the edge, that vertical distance falls to about 3.67 eV.", "Holes: 8.75 mₑ at 11° from a, 72 at 11° from the normal to the ab plane and 3200 along b, with a harmonic mean of 23.4. Their density-of-states mass, with all bands and valleys, is 15.4 mₑ. At the edge's own wavevector, the next band of its spin lies 0.25 eV lower. Among the states within 0.1 eV of the edge, that vertical distance falls to about 0.21 eV.", "The gap of these bands, 0.98 eV, is well under HSE06's, 2.40, but HSE06 can overstate the gaps of such compounds, so either may be the nearer.", "The magnetic cell is twice as large as the crystal's primitive cell. That folds the bands, so the next band can be the same one, brought from another wavevector.", "The remaining notes are on the crystal's structure and ground state.", "The magnetic order is undecided, since the lowest states are too close to rank with confidence.", "The crystal has moments on Ag, which has no U, and in our tests on such compounds the gap in r²SCAN+U was typically a third of HSE06's."], "on_the_method": {"known_error": "We have no test on magnets or on bands as narrow as its electrons' and holes', whose masses depend strongly on the functional and the U, and whose real carriers often hop as small polarons."}}, "run_times": {"this_property": ["r²SCAN+U single point with band energies, 4 runs (18 atoms, 128 k-points, spin-polarised): from 64 s (bands at 58 k-points) to 2.5 min (bands at 320 k-points) on 16 vCPUs (AMD EPYC), summing to 7.6 min.", "BoltzTraP2, band interpolation and Boltzmann transport (18 atoms, 10 bands, 106 irreducible k-points): 8 s on 4 vCPUs (AMD EPYC).", "Together these used 2.0 vCPU-hours."]}}